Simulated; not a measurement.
{"formula": "Ho2Be2SiO7", "space_group": "P-42_1m", "property": "phonon spectrum", "method": {"name": "harmonic phonons by finite displacements in r²SCAN", "program": "Our DFT code for the forces and phonopy 4.13 for the interpolation, with our own scripts for the force constants and sums", "known_error": "In our tests of r²SCAN on insulators without moments, the highest optical frequency at Γ, without any longitudinal shift, was typically 1.3% from the measured one (91 crystals) and the entropy at 298 K 1.2% (62), with nine in ten within about 6 and 4%, but one soft polar mode was 30% too low."}, "notes": ["The force constants are from frozen waves at 6 distinct wavevectors, on a superlattice that is at least 9 Å across.", "The LO–TO splitting is from Born charges and ε∞ found by perturbation theory in our DFT code with r²SCAN.", "The optical frequencies at Γ are without the shift of the longitudinal modes.", "On a superlattice under 10 Å across the displacements may be off by 5% or more, since it has few of the long waves on which they rest.", "The sums over the modes are given whether or not the crystal survives to each temperature, and leave out anharmonicity and thermal expansion.", "The sums also lack the part of the 4f electrons that are held in the core.", "An instability between the calculated wavevectors could be missed, as could a weak one to a uniform strain.", "The Debye temperature is that of a Debye spectrum with the same mean frequency, and can lie far from the usual one, which rests on the sound waves.", "The dispersion's lines are in the reciprocal axes of the conventional cell, and run from Γ up to the wave that doubles the primitive cell. A point with * is interpolated, which is least sure for the lowest branches, and can make a real mode imaginary. At ζ = 0 the longitudinal modes have their shift for that direction. On a superlattice under 10 Å across, a low mode with * can be off by half or more, as one was in our test of HfVGe.", "Our tests of these vibrations against measurement had no crystal with a partly filled 4f shell in the core.", "The remaining notes are on the crystal's structure and ground state.", "Ho is calculated as trivalent, with its 4f electrons held in the core, so their moment and levels are left out. Its PAW file is pslibrary's, regenerated with an added f projector that was set by agreement with VASP.", "The gap in r²SCAN is usually too narrow, but the 4f levels that are left out, above all Pr's and Tb's, can really lie inside a wide gap, and make the real one narrower still."], "structure": {"cell": {"a": 7.25, "c": 4.73}, "sites": [["Ho", "4e", 0.1586, 0.6586, 0.4923], ["Be", "4e", 0.3628, 0.8628, 0.0415], ["Si", "2a", 0, 0, 0], ["O", "2c", 0, 0.5, 0.8172], ["O", "4e", 0.3585, 0.8585, 0.7079], ["O", "8f", 0.0818, 0.1623, 0.7984]], "relaxed_in": "r²SCAN", "starting_structure": "a measured one from the Crystallography Open Database"}, "values": {"has_imaginary_modes": false, "highest_frequency_cm-1": 1112, "optical_frequencies_at_gamma_cm-1": [88, 90, 90, 115, 117, 144, 144, 157, 181, 181, 206, 236, 238, 238, 242, 265, 281, 281, 288, 297, 297, 307, 325, 346, 346, 348, 374, 383, 387, 387, 400, 411, 411, 431, 468, 468, 468, 488, 495, 495, 505, 529, 563, 575, 575, 587, 587, 648, 648, 649, 650, 693, 693, 765, 785, 785, 803, 887, 908, 912, 928, 929, 929, 929, 930, 930, 982, 1030, 1030], "highest_longitudinal_frequency_at_gamma_cm-1": 1108, "frequencies_at_zone_boundary_cm-1": {"X": [69, 69, 82, 82, 105, 105, 110, 110, 129, 129, 185, 185, 210, 210, 219, 219, 233, 233, 259, 259, 304, 304, 316, 316, 336, 336, 338, 338, 356, 356, 374, 374, 402, 402, 414, 414, 446, 446, 469, 469, 485, 485, 515, 515, 532, 532, 581, 581, 612, 612, 638, 638, 671, 671, 701, 701, 785, 785, 793, 793, 897, 897, 914, 914, 933, 933, 936, 936, 992, 992, 1033, 1033], "Z": [84, 84, 98, 101, 115, 116, 116, 130, 130, 159, 169, 173, 173, 181, 214, 230, 230, 230, 255, 255, 257, 300, 300, 305, 323, 336, 336, 340, 347, 379, 399, 404, 404, 406, 406, 407, 407, 431, 477, 477, 478, 490, 490, 539, 550, 565, 565, 574, 590, 590, 632, 637, 649, 675, 682, 682, 777, 804, 804, 812, 896, 903, 912, 928, 928, 932, 946, 946, 949, 1010, 1010, 1112], "M": [91, 91, 98, 98, 99, 99, 100, 100, 148, 148, 181, 181, 189, 189, 214, 214, 225, 225, 269, 269, 299, 299, 315, 315, 346, 346, 348, 348, 356, 356, 382, 382, 402, 402, 403, 403, 446, 446, 462, 462, 487, 487, 520, 520, 532, 532, 544, 544, 635, 635, 651, 651, 663, 663, 696, 696, 784, 784, 797, 797, 906, 906, 910, 910, 928, 928, 941, 941, 1003, 1003, 1019, 1019], "R": [96, 96, 105, 105, 108, 108, 119, 119, 134, 134, 172, 172, 200, 200, 210, 210, 245, 245, 253, 253, 283, 283, 299, 299, 334, 334, 346, 346, 360, 360, 377, 377, 379, 379, 423, 423, 446, 446, 467, 467, 481, 481, 513, 513, 549, 549, 567, 567, 601, 601, 633, 633, 662, 662, 686, 686, 782, 782, 818, 818, 899, 899, 922, 922, 930, 930, 949, 949, 988, 988, 1045, 1045], "A": [96, 96, 98, 98, 105, 105, 123, 123, 125, 125, 173, 173, 193, 193, 219, 219, 238, 238, 283, 283, 296, 296, 300, 300, 318, 318, 342, 342, 347, 347, 380, 380, 393, 393, 408, 408, 455, 455, 459, 459, 495, 495, 510, 510, 543, 543, 546, 546, 615, 615, 634, 634, 662, 662, 690, 690, 774, 774, 825, 825, 903, 903, 926, 926, 927, 927, 961, 961, 994, 994, 1020, 1020]}, "dispersion_cm-1": {"(ζ, 0, 0)": {"ζ = 0": [0, 0, 0, 88, 90, 91, 115, 117, 144, 144, 157, 181, 206, 214, 236, 238, 242, 243, 265, 281, 287, 288, 297, 307, 311, 325, 346, 348, 353, 374, 383, 387, 400, 406, 411, 414, 431, 468, 469, 478, 488, 495, 505, 509, 529, 563, 575, 575, 587, 638, 648, 649, 649, 650, 693, 722, 765, 785, 795, 803, 887, 908, 912, 928, 929, 929, 930, 930, 982, 1001, 1030, 1043], "ζ = 1/4*": [40, 47, 74, 87, 92, 94, 112, 113, 129, 143, 171, 192, 201, 214, 222, 234, 234, 249, 256, 263, 292, 301, 309, 318, 319, 324, 336, 347, 361, 367, 373, 387, 390, 399, 420, 426, 449, 452, 463, 468, 479, 494, 507, 511, 544, 547, 568, 584, 595, 629, 643, 644, 660, 663, 692, 716, 772, 787, 795, 799, 890, 905, 911, 921, 930, 931, 934, 935, 984, 999, 1031, 1039], "ζ = 1/2": [69, 69, 82, 82, 105, 105, 110, 110, 129, 129, 185, 185, 210, 210, 219, 219, 233, 233, 259, 259, 304, 304, 316, 316, 336, 336, 338, 338, 356, 356, 374, 374, 402, 402, 414, 414, 446, 446, 469, 469, 485, 485, 515, 515, 532, 532, 581, 581, 612, 612, 638, 638, 671, 671, 701, 701, 785, 785, 793, 793, 897, 897, 914, 914, 933, 933, 936, 936, 992, 992, 1033, 1033]}, "(ζ, ζ, 0)": {"ζ = 0": [0, 0, 0, 88, 90, 91, 115, 117, 144, 144, 157, 181, 206, 214, 236, 238, 242, 243, 265, 281, 287, 288, 297, 307, 311, 325, 346, 348, 353, 374, 383, 387, 400, 406, 411, 414, 431, 468, 469, 478, 488, 495, 505, 509, 529, 563, 575, 575, 587, 638, 648, 649, 649, 650, 693, 722, 765, 785, 795, 803, 887, 908, 912, 928, 929, 929, 930, 930, 982, 1001, 1030, 1043], "ζ = 1/4*": [57, 58, 89, 93, 96, 104, 106, 111, 123, 148, 173, 182, 196, 206, 227, 232, 238, 246, 252, 263, 291, 303, 313, 317, 318, 328, 337, 342, 366, 367, 372, 392, 392, 410, 420, 422, 426, 451, 459, 475, 476, 503, 506, 525, 529, 535, 553, 578, 612, 626, 649, 653, 658, 664, 691, 711, 776, 790, 793, 796, 893, 905, 910, 920, 927, 929, 936, 940, 985, 1011, 1018, 1036], "ζ = 1/2": [91, 91, 98, 98, 99, 99, 100, 100, 148, 148, 181, 181, 189, 189, 214, 214, 225, 225, 269, 269, 299, 299, 315, 315, 346, 346, 348, 348, 356, 356, 382, 382, 402, 402, 403, 403, 446, 446, 462, 462, 487, 487, 520, 520, 532, 532, 544, 544, 635, 635, 651, 651, 663, 663, 696, 696, 784, 784, 797, 797, 906, 906, 910, 910, 928, 928, 941, 941, 1003, 1003, 1019, 1019]}, "(0, 0, ζ)": {"ζ = 0": [0, 0, 0, 88, 90, 90, 115, 117, 144, 144, 157, 181, 181, 210, 238, 238, 242, 265, 281, 281, 288, 288, 297, 297, 307, 325, 346, 346, 348, 374, 387, 387, 400, 411, 411, 421, 436, 468, 468, 469, 488, 495, 495, 505, 529, 565, 575, 575, 587, 587, 649, 649, 650, 650, 693, 693, 765, 785, 785, 831, 887, 912, 923, 928, 929, 929, 929, 930, 930, 1030, 1030, 1108], "ζ = 1/4*": [58, 58, 91, 103, 103, 108, 116, 116, 137, 137, 161, 179, 179, 195, 224, 234, 234, 253, 267, 267, 269, 297, 297, 300, 307, 338, 340, 340, 348, 376, 397, 397, 403, 410, 410, 414, 421, 442, 471, 471, 482, 494, 494, 529, 535, 567, 567, 573, 590, 590, 636, 643, 649, 667, 687, 687, 771, 795, 795, 819, 894, 906, 917, 929, 929, 932, 937, 937, 939, 1021, 1021, 1110], "ζ = 1/2": [84, 84, 98, 101, 115, 116, 116, 130, 130, 159, 169, 173, 173, 181, 214, 230, 230, 230, 255, 255, 257, 300, 300, 305, 323, 336, 336, 340, 347, 379, 399, 404, 404, 406, 406, 407, 407, 431, 477, 477, 478, 490, 490, 539, 550, 565, 565, 574, 590, 590, 632, 637, 649, 675, 682, 682, 777, 804, 804, 812, 896, 903, 912, 928, 928, 932, 946, 946, 949, 1010, 1010, 1112]}}, "density_of_states": {"bin_width_cm-1": 100, "percent_of_modes": [5, 14, 12, 15, 12, 9, 10, 4, 3, 12, 4, 0]}, "mean_frequency_cm-1": 483, "mean_frequency_by_element_cm-1": {"Ho": 137, "Be": 700, "Si": 601, "O": 502}, "debye_temperature_of_the_mean_frequency_K": 926, "widest_gap_cm-1": 56, "branch_groups": [{"branches": 56, "range_cm-1": [0, 722], "kinetic_energy_percent": {"O": 61, "Ho": 21, "Be": 11}}, {"branches": 4, "range_cm-1": [765, 831], "kinetic_energy_percent": {"Be": 67, "O": 31}}, {"branches": 12, "range_cm-1": [887, 1112], "kinetic_energy_percent": {"O": 55, "Be": 26, "Si": 19}}], "zero_point_energy_meV_per_atom": 89.8, "vibrational_free_energy_meV_per_atom": {"50 K": 90, "100 K": 89, "200 K": 82, "298 K": 70, "600 K": 0, "1000 K": -143}, "vibrational_entropy_J_per_K_mol_atoms": {"50 K": 0.9, "100 K": 3.4, "200 K": 9.3, "298 K": 14.9, "600 K": 28.4, "1000 K": 40.1}, "isochoric_heat_capacity_J_per_K_mol_atoms": {"50 K": 2.0, "100 K": 5.6, "200 K": 11.9, "298 K": 16.2, "600 K": 21.8, "1000 K": 23.7}, "isochoric_specific_heat_at_298_K_J_per_g_K": 0.398, "mean_on_site_force_constant_N_per_m": {"Ho": 238, "Be": 284, "Si": 758, "O": 294}, "rms_displacement_along_one_axis_at_298_K_Å": {"Ho": 0.061, "Be": 0.069, "Si": 0.055, "O": 0.071}, "rms_displacement_along_one_axis_at_0_K_Å": {"Ho": 0.03, "Be": 0.056, "Si": 0.038, "O": 0.052}, "rms_displacement_by_axis_at_298_K_Å": {"Ho": {"c": 0.064, "perpendicular to c": 0.06}, "Be": {"c": 0.066, "perpendicular to c": 0.07}, "Si": {"c": 0.057, "perpendicular to c": 0.054}, "O": {"c": 0.068, "perpendicular to c": 0.073}}}, "ground_state": {"method": "r²SCAN", "program": "our DFT code", "energy_above_hull_meV_per_atom": 0, "magnetic_order_without_4f_moments": "none"}, "notes_on_the_results": {"notes": ["The zone's boundary is listed only where a wave doubles the cell. The softest mode there has 77% of its kinetic energy on Ho and 18% on O, and moves the atoms mostly along c."]}, "run_times": {"this_property": ["Our DFT code, r²SCAN single point (24 atoms, 64 k-points): 24 s on 4 vCPUs (AMD EPYC).", "Our DFT code, r²SCAN single point, 91 runs: from 8 s (24 atoms, 64 k-points) to 31 s (48 atoms, 32 k-points) on 16 vCPUs (AMD EPYC), summing to 33 min.", "Our DFT code, r²SCAN DFPT permittivity and Born charges with their ground state (24 atoms, 48 k-points): 66 s on 16 vCPUs (AMD EPYC).", "phonopy, phonon spectrum and thermal properties from given force constants (24 atoms): 4 s on 4 vCPUs (AMD EPYC).", "phonopy, phonon density of states from given force constants (24 atoms): 3 s on 4 vCPUs (AMD EPYC).", "phonopy, phonon dispersion from given force constants (24 atoms): 2 s on 4 vCPUs (AMD EPYC).", "Together these used 9.1 vCPU-hours."]}}